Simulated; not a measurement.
{"formula": "SrCaCu10", "space_group": "Pmmm", "property": "orbital make-up of the electronic states", "method": {"name": "r²SCAN, with Löwdin's projections of the states", "program": "our DFT code", "known_error": "In our tests on 61 crystals, our DFT code and VASP agreed within 0.05 eV on a centre and 1 point on a share nine times in ten, but another choice of orbitals often changes a share by 10 to 60% of itself, and typically moves a centre by 0.1 eV, or by 0.3 for an early metal's d and 0.7 for a metal's p."}, "notes": ["Our DFT code projects the states on free atoms' orbitals, made orthogonal by Löwdin's method, and our own script averages over energy, so counts and shares are approximate.", "A shell's centre is the mean energy of the middle 80% of its filled states, over all its element's atoms, and its marks are the means around their 10% and 90% points. Its count includes its share of the bonds, so a formally empty shell has one too.", "Energies are from the Fermi level, and states are counted down to −12 eV. A shell may have gaps between its marks, so its centre is a mean and needn't be a level. Weight in a distant band can pull a mark far out, and the centre too.", "Densities of states are of both spins, and are converged to about 5%, except beside narrow peaks and in dips. Those at the Fermi level are averaged over about 0.1 eV, so beside a steep edge they take in its tail.", "The empty d shells of Sr and Ca are projected on for the shares, and not for the counts.", "The d shells of Sr and Ca are wide enough to take in part of the neighbours' states, so their weight at the Fermi level can be too high."], "caution": "Some of these results are doubtful; see the notes after them.", "structure": {"cell": {"a": 4, "b": 5.127, "c": 8.888}, "sites": [["Sr", "1a", 0, 0, 0], ["Ca", "1g", 0, 0.5, 0.5], ["Cu", "1d", 0.5, 0, 0.5], ["Cu", "1f", 0.5, 0.5, 0], ["Cu", "2q", 0, 0, 0.3389], ["Cu", "2r", 0, 0.5, 0.1735], ["Cu", "4v", 0.5, 0.2531, 0.2557]], "relaxed_in": "r²SCAN", "starting_structure": "a calculated one from the Alexandria database"}, "values": {"filled_shells": {"Cu 3d": {"electrons_per_atom": 9.8, "centre_eV": -3.12, "lower_mark_eV": -4.3, "upper_mark_eV": -2.1}}, "states_at_the_fermi_level_per_eV_per_atom": 0.39, "mean_states_per_eV_per_atom_in_ranges_from_the_fermi_level": {"−1.5 to 0 eV": 0.3, "−0.3 to 0 eV": 0.34, "0 to 0.3 eV": 0.41, "0 to 1.5 eV": 0.43}, "shares_at_the_fermi_level_percent": {"Cu 3d": 22, "Sr 4d": 13, "Ca 3d": 9, "the rest": 56}, "states_at_the_fermi_level_per_eV_per_atom_of_its_element": {"Sr 4d": 0.59, "Ca 3d": 0.41, "Cu 3d": 0.1}}, "ground_state": {"method": "r²SCAN", "program": "our DFT code", "energy_above_hull_meV_per_atom": 0, "magnetic_order": "none"}, "notes_on_the_results": {"notes": ["Within 1.5 eV of the Fermi level the density of states, per eV and atom and averaged over about 0.1 eV, is highest (0.50) at +0.95 eV. Within 1.5 eV of the Fermi level it is lowest (0.25) at −0.80 eV.", "The rest of the states lies in shells that aren't named, such as most elements' outer s, or in no orbital, as between the atoms. At the Fermi level it is so large that the named shells are a poor description. Most metals' empty p shells aren't projected on, so their neighbours' counts and shares take in part of that weight."]}, "run_times": {"this_property": ["Our DFT code, r²SCAN single point with density of states, 2 runs (12 atoms, 252 k-points, 1,768-point k-mesh for the density of states): 41 to 42 s each on 16 vCPUs (AMD EPYC).", "Of these, the runs added for the analysis of the shells (methods run: r²SCAN) used 11 vCPU-minutes.", "Of these, the runs added for the analysis of the Fermi level (methods run: r²SCAN) used 11 vCPU-minutes.", "A calculation may also rest on runs that weren't added for it."]}}